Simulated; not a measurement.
{"material": "amorphous Si₂N₂O", "defect": "Pb in place of Si", "method": "These results are calculated by density functional theory, in the hybrid HSE06 unless a key names another functional. The film is modelled by 6 periodic cells, with no surface, which were chosen from 32 for a low energy, a wide gap and few dangling bonds. First the learned potential PET-MAD-S 1.6 quenched 1 from the melt at about 60 K/ps, with springs to keep hot anions from pairing; learned NEP potentials quenched 5 from the melt at about 4 K/ps and a chosen density, with springs against gas molecules, and the learned PET-MAD-S 1.6 annealed those. r²SCAN then aged each by keeping whichever of over 100 local disturbances lowered it, and r²SCAN+rVV10 relaxed it to zero stress. Plain r²SCAN then relaxed its atoms once more. Each site is a random Si atom of a cell. The film only relaxes about the defect, and isn't melted or annealed with it, so an impurity that was there during growth may be bonded otherwise. Our plane-wave PAW DFT code relaxed each charge at fixed volume and spin, first in r²SCAN (500 eV) from distorted starts and from the neighbouring charges' structures, and then in HSE06 (450 eV) from the best of those, at the k-point (¼, ¼, ¼), with Γ too for the band edges. Spin–orbit coupling and zero-point motion are left out. Charged cells have Kumagai and Oba's correction, and vertical levels that of Gake et al., both in our own code, with the film's dielectric constants from perturbation theory in r²SCAN, at Γ in one to three of its cells.", "known_error": "In our tests, mostly on vacancies, H and main-group guests in oxides and nitrides, a site's thermodynamic level in HSE06 moved by 0.05 eV in VASP at the same structures (root mean square), by 0.2 in a cell four times as large, and by 0.2 with 60% more starts, which moved a mean of six sites by 0.1. Most hardly moved, and a few by 1 eV or more. Those starts moved HSE06's vertical levels by 0.4 eV, and formation energies in both HSE06 and r²SCAN by 0.2, apart from two sites in Si₃N₄. Where we compared them, HSE06's gaps of such cells lay from about 1.5 eV under measured ones (SiO₂ and AlN) to about 1 over (Nb₂O₅), so whether a level near an edge is in a real film's gap isn't settled.", "check_against_measurements": "We found no measured level of an identified defect in an amorphous nitride. In HSE06, eleven vertical levels in amorphous oxides were 0.9 eV from measured absorption, photoemission and detrapping energies (root mean square), which misses our bar of 0.6, though an absorption also has the attraction that these leave out. The error in a change was 1.2 eV, against 2.1 for predicting none. HSE06's thermodynamic levels in two silicate glasses failed against redox potentials in melts: under 80% of pairs were in order, and changes were worse than predicting none. A melt compensates each charge and these cells don't, and the errors follow the defect's charge, by about 1 eV for each unit.", "warnings": [], "definitions": "A level is the Fermi level at which two relaxed charges are equal in energy, whatever barrier lies between them. A vertical level keeps the atoms of its first charge, and has no attraction between electron and hole. Each method's edges are its own highest filled and lowest empty levels of the same cell with nothing added. They can be tail states, and they and the film's own traps can lie on the miscoordinated atoms that a fast quench leaves. U is the level at which a charge gains an electron less that at which it loses one. It is given only at sites where every carrier is on or beside the defect, and the spin on the Pb changes in both steps with no bond between anions made or broken, so its mean needn't be the difference of the mean levels. A carrier counts as spread if under about half of it lies in a sphere of 15 atoms' volume. So small a cell can't hold a shallow, hydrogen-like state. A state with no unpaired electron is spin-restricted. Each method has its own state of each charge, which is the lowest that it found, except that one with a spread carrier has to be 0.7 eV lower to count, and one with a carrier trapped elsewhere 0.5 eV. Charges that weren't tried can be lower, as the film itself can trap further carriers. A bond is any contact within 0.45 Å of the covalent radii's sum that no third atom bridges at over 80°. Formation energies have the Fermi level at the method's own valence edge, and exchange atoms with fcc Pb and Si. They leave out what the glass itself gained, where undoing the defect shows a gain. If the Pb held all the change, its formal valence would be the charge plus 4.", "charges_tried": ["+1", "0", "−1", "−2"], "sites": 6, "levels": [{"charges": "+1/0", "above_valence_edge_in_hse06_ev": {"mean": 0.25, "standard_deviation": 0.35, "sites": 6}, "below_conduction_edge_in_hse06_ev": {"mean": 4.43, "standard_deviation": 0.55, "sites": 6}, "above_valence_edge_by_site_in_hse06_ev": [-0.15, -0.08, 0.36, 0.23, 0.34, 0.81], "above_valence_edge_where_all_carriers_are_on_or_beside_the_defect_in_hse06_ev": {"mean": -0.12, "standard_deviation": 0.05, "sites": 2}, "above_valence_edge_in_r2scan_ev": {"mean": -0.2, "standard_deviation": 0.06, "sites": 6}, "notes_on_hse06": ["At 4 of the 6 sites a carrier lies mainly on the film's atoms beyond the defect's first neighbours at charge +1, in a trap that the film has anyway or that the defect made.", "At 2 of the 6 sites it lies below the valence edge, so charge +1 is at best metastable.", "At 2 of the 6 sites the spin changes on the atoms beside the Pb, and hardly on the Pb itself."]}, {"charges": "0/−1", "above_valence_edge_in_hse06_ev": {"mean": 2.42, "standard_deviation": 0.31, "sites": 6}, "below_conduction_edge_in_hse06_ev": {"mean": 2.27, "standard_deviation": 0.47, "sites": 6}, "above_valence_edge_by_site_in_hse06_ev": [2.17, 2.86, 2.25, 2.41, 2.08, 2.72], "above_valence_edge_where_all_carriers_are_on_or_beside_the_defect_in_hse06_ev": {"mean": 2.42, "standard_deviation": 0.35, "sites": 5}, "above_valence_edge_in_r2scan_ev": {"mean": 1.59, "standard_deviation": 0.31, "sites": 6}, "notes_on_hse06": ["At 1 of the 6 sites a carrier lies mainly on the film's atoms beyond the defect's first neighbours at charge −1, in a trap that the film has anyway or that the defect made."]}, {"charges": "−1/−2", "above_valence_edge_in_hse06_ev": {"mean": 2.02, "standard_deviation": 0.57, "sites": 6}, "below_conduction_edge_in_hse06_ev": {"mean": 2.67, "standard_deviation": 0.69, "sites": 6}, "above_valence_edge_by_site_in_hse06_ev": [2.01, 2.28, 2.08, 1.44, 1.39, 2.92], "above_valence_edge_where_all_carriers_are_on_or_beside_the_defect_in_hse06_ev": {"mean": 2.13, "standard_deviation": 0.55, "sites": 5}, "above_valence_edge_in_r2scan_ev": {"mean": 1.41, "standard_deviation": 0.51, "sites": 6}, "notes_on_hse06": ["At 1 of the 6 sites a carrier lies mainly on the film's atoms beyond the defect's first neighbours at charge −1, in a trap that the film has anyway or that the defect made."]}, {"charges": "0/−2", "above_valence_edge_in_hse06_ev": {"mean": 2.22, "standard_deviation": 0.41, "sites": 6}, "below_conduction_edge_in_hse06_ev": {"mean": 2.47, "standard_deviation": 0.55, "sites": 6}, "above_valence_edge_by_site_in_hse06_ev": [2.09, 2.57, 2.16, 1.92, 1.73, 2.82], "above_valence_edge_in_r2scan_ev": {"mean": 1.5, "standard_deviation": 0.39, "sites": 6}}], "vertical_levels": [{"from_charge": "+1", "to_charge": "0", "above_valence_edge_in_hse06_ev": {"mean": 1.77, "standard_deviation": 1.32, "sites": 2}, "below_conduction_edge_in_hse06_ev": {"mean": 3.11, "standard_deviation": 1.67, "sites": 2}, "above_valence_edge_by_site_in_hse06_ev": [0.84, 2.7, null, null, null, null], "notes_on_hse06": ["At 4 of the 6 sites there is no value, as a carrier lay away from the defect, the orbital nearest the gap wasn't the defect's, the changed state wasn't found on it, or a calculation failed. The mean leaves such sites out."]}, {"from_charge": "0", "to_charge": "−1", "above_valence_edge_in_hse06_ev": {"mean": 3.92, "standard_deviation": 0.4, "sites": 6}, "below_conduction_edge_in_hse06_ev": {"mean": 0.76, "standard_deviation": 0.37, "sites": 6}, "above_valence_edge_by_site_in_hse06_ev": [4.04, 4.55, 3.37, 4.02, 3.67, 3.87]}, {"from_charge": "−1", "to_charge": "0", "above_valence_edge_in_hse06_ev": {"mean": 1.1, "standard_deviation": 0.45, "sites": 4}, "below_conduction_edge_in_hse06_ev": {"mean": 3.45, "standard_deviation": 0.55, "sites": 4}, "above_valence_edge_by_site_in_hse06_ev": [null, 1.12, 1.18, null, 0.5, 1.6], "notes_on_hse06": ["At 2 of the 6 sites there is no value, as a carrier lay away from the defect, the orbital nearest the gap wasn't the defect's, the changed state wasn't found on it, or a calculation failed. The mean leaves such sites out."]}, {"from_charge": "−1", "to_charge": "−2", "above_valence_edge_in_hse06_ev": {"mean": 3.63, "standard_deviation": 0.41, "sites": 5}, "below_conduction_edge_in_hse06_ev": {"mean": 1.03, "standard_deviation": 0.66, "sites": 5}, "above_valence_edge_by_site_in_hse06_ev": [3.05, 3.94, 3.64, null, 3.44, 4.09], "notes_on_hse06": ["At 1 of the 6 sites there is no value, as a carrier lay away from the defect, the orbital nearest the gap wasn't the defect's, the changed state wasn't found on it, or a calculation failed. The mean leaves such sites out."]}, {"from_charge": "−2", "to_charge": "−1", "above_valence_edge_in_hse06_ev": {"mean": 1.16, "standard_deviation": 0.7, "sites": 3}, "below_conduction_edge_in_hse06_ev": {"mean": 3.49, "standard_deviation": 0.74, "sites": 3}, "above_valence_edge_by_site_in_hse06_ev": [null, 1.21, null, null, 0.45, 1.84], "notes_on_hse06": ["At 3 of the 6 sites there is no value, as a carrier lay away from the defect, the orbital nearest the gap wasn't the defect's, the changed state wasn't found on it, or a calculation failed. The mean leaves such sites out."]}], "u_by_charge_in_hse06_ev": {"−1": {"mean": -0.28, "standard_deviation": 0.36, "sites": 5}}, "states_in_hse06": [{"charge": "+1", "sites_by_where_its_carriers_lie": {"some trapped elsewhere in the film": 4, "on or beside the defect": 2}, "sites_where_it_is_the_lowest_of_the_charges_tried_somewhere_in_the_gap": 4, "sites_by_unpaired_electrons": {"1": 6}, "sites_by_element_with_most_spin": {"N": 6}, "sites_with_a_new_bond_between_anions": {"N–O": 1}, "the_guests_spin_and_bonds_are_of": "the 2 of these sites with no carrier elsewhere", "spin_on_the_added_Pb_where_the_state_has_unpaired_electrons": {"mean": 0.0, "standard_deviation": 0.0, "sites": 2}, "bonds_of_the_added_Pb": {"N": {"mean_number": 3.0, "mean_length_angstrom": 2.23}, "O": {"mean_number": 0.5, "mean_length_angstrom": 2.01}, "Si": {"mean_number": 0.5, "mean_length_angstrom": 2.94}}, "formation_energy_in_r2scan_ev": {"mean": 6.81, "standard_deviation": 1.28, "sites": 6}}, {"charge": "0", "sites_where_it_is_the_lowest_of_the_charges_tried_somewhere_in_the_gap": 6, "sites_by_unpaired_electrons": {"0": 6}, "bonds_of_the_added_Pb": {"N": {"mean_number": 3.0, "mean_length_angstrom": 2.11}, "O": {"mean_number": 1.3, "mean_length_angstrom": 2.08}}, "formation_energy_in_r2scan_ev": {"mean": 6.61, "standard_deviation": 1.29, "sites": 6}}, {"charge": "−1", "sites_by_where_its_carriers_lie": {"on or beside the defect": 5, "some trapped elsewhere in the film": 1}, "sites_where_it_is_the_lowest_of_the_charges_tried_somewhere_in_the_gap": 1, "sites_by_unpaired_electrons": {"1": 6}, "sites_by_element_with_most_spin": {"N": 3, "Pb": 3}, "the_guests_spin_and_bonds_are_of": "the 5 of these sites with no carrier elsewhere", "spin_on_the_added_Pb_where_the_state_has_unpaired_electrons": {"mean": 0.31, "standard_deviation": 0.06, "sites": 5}, "bonds_of_the_added_Pb": {"N": {"mean_number": 2.8, "mean_length_angstrom": 2.22}, "O": {"mean_number": 1.4, "mean_length_angstrom": 2.22}}, "formation_energy_in_r2scan_ev": {"mean": 8.2, "standard_deviation": 1.21, "sites": 6}}, {"charge": "−2", "sites_by_where_its_carriers_lie": {"on or beside the defect": 6}, "sites_where_it_is_the_lowest_of_the_charges_tried_somewhere_in_the_gap": 6, "sites_by_unpaired_electrons": {"0": 6}, "bonds_of_the_added_Pb": {"N": {"mean_number": 2.5, "mean_length_angstrom": 2.32}, "O": {"mean_number": 0.7, "mean_length_angstrom": 2.15}, "Si": {"mean_number": 0.2, "mean_length_angstrom": 2.95}}, "formation_energy_in_r2scan_ev": {"mean": 9.61, "standard_deviation": 1.2, "sites": 6}}], "film": {"cells": 6, "atoms_in_a_cell": {"N": 44, "O": 22, "Si": 44}, "atoms_of_all_its_cells_by_number_of_bonds_in_r2scan": {"N": {"2": 3, "3": 257, "4": 4}, "O": {"2": 128, "3": 4}, "Si": {"4": 259, "5": 5}}, "density_in_r2scan_rvv10_g_per_cm3": 2.84, "static_dielectric_constant_in_r2scan": 6.31, "electronic_dielectric_constant_in_r2scan": 3.33, "gap_in_hse06_ev": 4.68, "gap_in_r2scan_ev": 3.73, "cells_found_to_trap_one_hole_stably_with_nothing_added_in_hse06": "6 of 6", "level_of_that_hole_above_valence_edge_in_hse06_ev": {"mean": 0.44, "standard_deviation": 0.3, "sites": 6}, "cells_found_to_trap_one_electron_stably_with_nothing_added_in_hse06": "6 of 6", "level_of_that_electron_above_valence_edge_in_hse06_ev": {"mean": 3.75, "standard_deviation": 0.5, "sites": 6}}, "run_times": ["a batch of r²SCAN relaxations in our DFT code, 129 runs (110 atoms): 11 to 1,137 s each on 16 vCPUs (AMD EPYC, Intel Xeon).", "a batch of r²SCAN single points in our DFT code, 6 runs (110 atoms): 8 to 13 s each on 16 vCPUs (AMD EPYC).", "a batch of HSE06 relaxations in our DFT code, 39 runs (110 atoms): 50 to 1,308 s each on 16 vCPUs (AMD EPYC).", "a batch of HSE06 single points in our DFT code, 12 runs (110 atoms): 23 to 465 s each on 16 vCPUs (AMD EPYC)."]}